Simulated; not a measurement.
{"formula": "Hf2PS2", "space_group": "R-3m", "property": "plasma frequency and Fermi velocity", "method": {"name": "r²SCAN+rVV10", "program": "The DFT code and BoltzTraP2 26.3.1", "known_error": "In our tests on 28 metals, its plasma frequencies missed the measured ones by 13% in the median and were mostly too high, most of all in the magnets Fe and FeSn, at 1.7 and 2.6 times the measured."}, "notes": ["BoltzTraP2 interpolated the bands from 256 irreducible k-points. The sums over the Fermi surface are at 300 K, without spin–orbit coupling. The plasma frequency is Drude's, unscreened. All electrons are taken to have one mean free path λ, which isn't calculated. Correlations that make electrons heavier are left out."], "structure": {"cell": {"a": 3.636, "c": 26.733}, "sites": [["Hf", "6c", 0, 0, 0.3911], ["P", "3a", 0, 0, 0], ["S", "6c", 0, 0, 0.222]], "relaxed_in": "r²SCAN+rVV10", "starting_structure": "a calculated one from the Alexandria database"}, "values": {"plasma_frequency_eV": 3.89, "rms_fermi_velocity_1e5_m_per_s": 6.71, "resistivity_times_mean_free_path_1e-16_ohm_m2": 22.3, "lowest_plasma_frequency_eV": 1.08, "highest_plasma_frequency_eV": 4.7, "resistivity_times_mean_free_path_along_best_axis_1e-16_ohm_m2": 15.3, "resistivity_times_mean_free_path_along_worst_axis_1e-16_ohm_m2": 279}, "ground_state": {"method": "r²SCAN+rVV10", "program": "dft", "energy_above_hull_meV_per_atom": 37, "magnetic_order": "none"}, "notes_on_the_results": {"notes": ["The plasma frequency is 4.70 eV in the ab plane and 1.08 along c, with a root mean square of 3.89. On their own k-mesh, these sums have 0.26 states per eV and atom at the Fermi level.", "The resistivity times λ is 15.3 × 10⁻¹⁶ Ω m² in the ab plane and 279 along c, with a harmonic mean of 22.3."]}, "run_times": {"this_property": ["r²SCAN+rVV10 single point with band energies (5 atoms, 512 k-points, bands at 88 k-points): 11 s on 4 vCPUs (AMD EPYC).", "r²SCAN+rVV10 single point with band energies, 2 runs (5 atoms, 512 k-points): 8 s (bands at 320 k-points) and 10 s (bands at 256 k-points) on 16 vCPUs (AMD EPYC).", "BoltzTraP2, band interpolation and Boltzmann transport, 2 runs (5 atoms, 3 bands): 5 s (88 irreducible k-points) and 5 s (256 irreducible k-points) on 4 vCPUs (AMD EPYC).", "Together these used 6.2 vCPU-minutes."]}}